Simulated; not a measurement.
{"formula": "Ti4C3O", "space_group": "Cmmm", "property": "vacancy", "of": {"defect": "C vacancy", "site": ["C", "4e", 0.25, 0.25, 0], "charge": 0}, "method": {"name": "r²SCAN supercell, relaxed in a fixed cell", "program": "dft", "known_error": "In 25 pure metals the vacancy's energy was 0.3 eV from the measured one on average and up to 1.1 eV off; no alloy or metallic compound was checked, and of magnetic compounds only two oxides, whose O vacancies were 0.3 and 0.9 eV too high."}, "notes": ["It is in a supercell of 96 atoms that repeats every 10.6 Å.", "In the compound the chemical potential of C is at most its element's, and wherever it is lower, the vacancy costs less by as much.", "An element's sites are numbered in the order in which the structure lists them."], "values": {"formation_energy_with_its_atom_put_in_its_element_eV": 0.98, "the_same_with_no_atom_moved_eV": 1.7, "element_as": "graphite (space group P6_3/mmc)", "change_of_net_moment_muB": 0.0}, "structure": {"cell": {"a": 6.119, "b": 8.616, "c": 3.04}, "sites": [["Ti", "4g", 0.2623, 0, 0], ["Ti", "4j", 0, 0.2527, 0.5], ["C", "2c", 0.5, 0, 0.5], ["C", "4e", 0.25, 0.25, 0], ["O", "2d", 0, 0, 0.5]], "relaxed_in": "r²SCAN", "starting_structure": "a calculated one from the Alexandria database"}, "ground_state": {"method": "r²SCAN", "program": "dft", "energy_above_hull_meV_per_atom": 6, "magnetic_order": "none"}, "notes_on_the_results": {"notes": ["Of the sites that DFT relaxed, the cheapest is C2. The energy with no atom moved is rough, since it adds the gain by relaxing as found on the relaxation's coarser k-points.", "Relaxing moves the nearest atoms: 6 Ti by 0.11 Å outwards.", "The final run's finer k-points raised the vacancy's energy by 0.10 eV, which is included. A learned potential (PET-OMat) gave DFT its first guesses, and found no other low minimum by pushing the atoms around this vacancy. Also relaxed: C1, 1.27 eV higher (its largest move is Ti's 0.12 Å). That comparison is only on the relaxation's coarser k-points."]}, "run_times": {"this_property": ["The learned potential PET-OMat, relaxations of a supercell with a vacancy (95 atoms, 2 defect positions): 26 s on 16 vCPUs (Intel Xeon).", "r²SCAN relaxation in a fixed cell, 3 runs (3×3×3 k-mesh): from 42 s (95 atoms, 4 steps) to 55 s (95 atoms, 5 steps) on 16 vCPUs (Intel Xeon), summing to 2.4 min.", "r²SCAN single point, 8 runs: from 9 s (8 atoms, 2,304 k-points) to 3.6 min (95 atoms, 192 k-points) on 16 vCPUs (Intel Xeon), summing to 10 min.", "r²SCAN single point (8 atoms, 324 k-points): 9 s on 4 vCPUs (Intel Xeon).", "Together these used 3.5 vCPU-hours.", "Its runs, timed or not, include those on the perfect crystal, but not any shared ones behind its element's energy."]}}